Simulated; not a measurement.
{"formula": "Fe2NiSi", "space_group": "F-43m", "property": "magnetocrystalline anisotropy and orbital moments", "method": {"name": "r²SCAN with spin–orbit coupling, by second variation with a local stand-in for r²SCAN's exchange–correlation kernel in the spins' response", "program": "dft", "known_error": "We haven't tested its orbital moments against measurements."}, "notes": ["Orbital moments are means over a site's atoms, within atomic spheres, in second variation, and positive where parallel to the atom's spin.", "The finest k-mesh has 1,024 points, with 38 empty bands and a smearing of 0.1 eV.", "An element's sites are numbered as they come in the structure.", "The remaining notes are on the crystal's structure and ground state.", "r²SCAN puts the magnetic metals Cr, Fe and Co too low in energy beside many of their compounds, so one that has been made can seem unstable, most of all where that element is among its competing phases.", "r²SCAN can give a metal moments that are too large, or that the real one lacks, and can choose the wrong order."], "structure": {"cell": {"a": 5.624}, "sites": [["Fe", "4a", 0, 0, 0], ["Fe", "4c", 0.25, 0.25, 0.25], ["Ni", "4b", 0.5, 0.5, 0.5], ["Si", "4d", 0.75, 0.75, 0.75]], "relaxed_in": "r²SCAN", "starting_structure": "a calculated one from the Materials Cloud three-dimensional crystals database, as copied in the data set Massive Atomic Diversity"}, "values": {"anisotropy_constant_MJ_per_m3": null, "spin_magnetisation_T": 1.41, "orbital_moments_μB": {"spins along a": {"Fe1": 0.021, "Fe2": 0.036, "Ni": 0.026}}}, "measured": ["Measured: saturation moment per atom 1.025 μB (inverse Heusler, Hg2CuTi type, SQUID magnetometry)."], "ground_state": {"method": "r²SCAN", "program": "dft", "energy_above_hull_meV_per_atom": 13, "magnetic_order": "ferromagnetic"}, "notes_on_the_results": {"notes": ["Spin–orbit coupling is added to the collinear state by second variation. In r²SCAN the spin moments within atomic spheres are Fe1 2.07, Fe2 2.88, Ni 0.56 μB.", "The crystal and its order are cubic, so to second order in the coupling no direction is favoured. The fourth-order constant that is left isn't calculated. In a metal it is usually some hundredths of a MJ/m³, but can be much more where an atom has a large orbital moment."]}, "run_times": {"this_property": ["r²SCAN single point with force-theorem magnetic anisotropy (4 atoms, 1,024 k-points, spin-polarised): 33 s on 4 vCPUs (Intel Xeon)."]}}